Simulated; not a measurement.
{"formula": "MgSn(BO3)2", "space_group": "R-3", "property": "doping limits", "method": {"name": "r²SCAN supercells of the charged native defects, at one k-point, corrected for their size, and set against HSE06's band edges", "program": "VASP 6.6.1, with our DFT code for the band edges and the permittivity, and pydefect 0.10.1 for the correction", "known_error": "Where two crystals' limits differed by 0.75 eV or more, the one with the lower value had reached the higher measured carrier density in 26 of 26 p-type pairs, mostly against three oxides, and 36 of 47 n-type ones, and in wide gaps the limits can be too hopeful by 0.7 eV or more."}, "notes": ["The limits are from vacancies of Mg, Sn, B and O; the vacancy of a whole BO₃ ion; interstitial Mg, Sn, B and O; the antisites O on Mg, O on B, O on Sn, Mg on O, B on O, B on Mg, Sn on O, Sn on Mg, Sn on B, Mg on B, Mg on Sn and B on Sn. Net charges are in brackets, with any spin. With its electrons paired, each is taken at its usual charges, or, if it has none, at growing charges of both signs, up to one that is too great for it, and beyond 4 only as far as its ions' full charges lead. Unpaired electrons are tried where one of those states has a level for them. A listed state needn't be the defect's stable one anywhere in the gap, and at a high charge may include carriers that the host traps beside it. No molecular ion was calculated as an interstitial. The supercell has 110 atoms, and its images lie 10.3 Å apart. There, at one mean-value k-point, away from Γ, VASP relaxed 133 defect structures with PBEsol, and then, with r²SCAN, each defect's best at each charge that it held. A relaxation stops, often at its first step in the second functional, once it is predicted to gain under 4 meV more in the first or 8 meV in the second, and that gain is counted. One that runs out of steps may have up to 50 meV left. The size correction (after Kumagai and Oba) uses a static permittivity of 7.4 to 8.4 by axis.", "A limit is the Fermi level at which the first of these native defects costs nothing, and says nothing of whether a dopant dissolves or is shallow.", "The remaining notes are on the crystal's structure and ground state.", "The gap in r²SCAN is typically 20 to 30% too narrow, by our tests."], "caution": "Some of these results are doubtful; see the notes after them.", "values": {"host_band_gap_eV": 5.84, "p_type_limit_above_valence_band_eV": 1.74, "n_type_limit_below_conduction_band_eV": 1.0, "growth_for_these_limits": "the best for each doping"}, "structure": {"cell": {"a": 4.715, "c": 14.937}, "sites": [["Mg", "3a", 0, 0, 0], ["Sn", "3b", 0, 0, 0.5], ["B", "6c", 0, 0, 0.248], ["O", "18f", 0.0024, 0.2932, 0.2485]], "relaxed_in": "r²SCAN", "starting_structure": "a calculated one from the Materials Project"}, "ground_state": {"method": "r²SCAN", "program": "our DFT code", "energy_above_hull_meV_per_atom": 0, "magnetic_order": "none"}, "notes_on_the_results": {"notes": ["Aligned by the mean electrostatic potential, HSE06's valence-band top lies 0.89 eV below r²SCAN's, and its conduction-band bottom 0.25 eV above r²SCAN's, whose gap is 4.70 eV with the supercell's settings. These values leave out spin–orbit coupling, which hardly changes the ground state's gap. The chemical potentials are bounded by the crystal's competing phases, calculated in our DFT code with r²SCAN at 0 K, and by O₂ at 1000 K and 1 bar, with free energies from CODATA and the NIST-JANAF tables. Any lower form of its own formula is ignored.", "p-type limit: 1.74 eV, counted from the valence-band top into the gap. With the Fermi level there, Sn on Mg (2+) costs nothing. This is in the growth that favours p-type doping most, with chemical potentials, counted from the elements at 0 K, of −5.23 eV for Mg, −3.63 eV for Sn, −4.85 eV for B and −1.10 eV for O, in equilibrium with O₂ gas at 1000 K and 1 bar, solid Mg₂B₂O₅ from the Materials Project and solid MgB₄O₇ from the Materials Project.", "In that growth, with the Fermi level at the valence-band top, the formation energies, in the order in which the donors would pin it, are −3.48 eV for Sn on Mg (2+), −2.14 eV for the BO₃ vacancy (3+), −1.10 eV for the O vacancy (2+), −2.10 eV for Mg on O (4+), −1.29 eV for interstitial B (3+), −0.38 eV for interstitial Mg (2+), −0.09 eV for B on O (5+), 0.06 eV for Mg on O (3+, spin 1/2), 0.46 eV for Sn on O (4+), 0.72 eV for Sn on O (5+, spin 1/2), 0.73 eV for interstitial Sn (4+), 0.54 eV for B on Mg (2+, spin 1/2), 1.38 eV for B on O (4+, spin 1/2), 0.71 eV for the BO₃ vacancy (2+, spin 1/2), 0.52 eV for Sn on B (+), 0.59 eV for Sn on Mg (+, spin 1/2), 2.41 eV for interstitial Sn (3+, spin 1/2), 3.20 eV for Sn on O (3+, spin 1/2), 3.38 eV for B on O (3+), 2.32 eV for interstitial B (2+, spin 1/2), 1.22 eV for B on Mg (+), 3.28 eV for interstitial Sn (2+), 1.94 eV for the O vacancy (+, spin 1/2), 5.95 eV for O on Mg (3+, spin 3/2), 4.29 eV for Mg on O (2+), 4.72 eV for B on O (2+, spin 1/2), 7.56 eV for O on Sn (3+, spin 3/2), 5.73 eV for Sn on O (2+), 3.17 eV for interstitial Mg (+, spin 1/2), 6.42 eV for O on Mg (2+), 7.48 eV for O on Sn (2+, spin 1), 4.51 eV for O on B (+), 6.54 eV for O on Mg (+, spin 3/2), 7.03 eV for B on O (+), 7.09 eV for interstitial Sn (+, spin 1/2), 7.61 eV for Mg on O (+, spin 1/2), 8.42 eV for O on Sn (+, spin 3/2) and 9.87 eV for Sn on O (+, spin 1/2). Where a defect costs more at a greater charge, by these energies it never takes that charge with the Fermi level in the gap. For a lower form of B on O (3+), a lower form of B on O (5+) and Sn on O (6+) there is only a rough estimate from PBEsol, by which each would pin the Fermi level later. Sn on Mg (2+) has 6 O at 2.07 Å, where Mg had 6 O at 2.11 Å.", "n-type limit: 1.00 eV, counted from the conduction-band bottom into the gap. With the Fermi level there, Mg on Sn (2−) costs nothing. This is in the growth that favours n-type doping most, with chemical potentials, counted from the elements at 0 K, of −4.06 eV for Mg, −0.20 eV for Sn, −2.34 eV for B and −2.70 eV for O, in equilibrium with solid SnO₂ from the Materials Project, solid MgB₄O₇ from the Materials Project and solid Sn₃B₄O₉ from OQMD. The limit depends on how stable solid Sn₃B₄O₉ really is, for which only a predicted structure was used.", "In that growth, with the Fermi level at the conduction-band bottom, the formation energies, in the order in which the acceptors would pin it, are −2.00 eV for Mg on Sn (2−), −1.27 eV for the Mg vacancy (2−), 0.73 eV for the Sn vacancy (4−), 1.41 eV for the B vacancy (3−), 1.08 eV for interstitial O (2−), 2.83 eV for the Sn vacancy (3−, spin 1/2), 5.32 eV for O on Sn (4−), 2.80 eV for the B vacancy (2−, spin 1/2), 5.84 eV for O on Mg (4−), 1.58 eV for Mg on B (−), 1.71 eV for B on Sn (−), 5.29 eV for O on Mg (3−, spin 1/2), 5.38 eV for O on B (3−), 1.85 eV for Mg on Sn (−, spin 1/2), 3.94 eV for O on Mg (2−), 6.66 eV for B on O (3−), 6.68 eV for O on Sn (3−, spin 1/2), 9.06 eV for Mg on O (4−), 2.73 eV for the Mg vacancy (−, spin 1/2), 6.44 eV for O on B (2−, spin 1/2), 6.69 eV for B on O (2−, spin 1/2), 3.36 eV for interstitial O (−, spin 1/2), 3.84 eV for Sn on B (−), 8.25 eV for Sn on O (2−), 8.92 eV for O on Sn (2−), 8.98 eV for Mg on O (2−), 7.10 eV for O on Mg (−, spin 1/2), 7.39 eV for B on O (−), 8.20 eV for O on B (−), 8.88 eV for Sn on O (−, spin 1/2), 9.13 eV for Mg on O (−, spin 1/2) and 11.76 eV for O on Sn (−, spin 1/2). Where a defect costs more at a greater charge, by these energies it never takes that charge with the Fermi level in the gap. Mg on Sn (2−) has 6 O at 2.11 Å, where Sn had 6 O at 2.07 Å.", "HSE06 often falls short in a gap this wide. DD-RSH-CAM, a hybrid whose exact exchange follows the crystal's screening in r²SCAN, puts the band edges 7.9 eV apart, by our DFT code and without spin–orbit coupling. In oxides that is often 0.5 eV or more too wide. With its edges in place of HSE06's, the same defects would give a p-type limit of 3.18 eV and an n-type limit of 1.57 eV. In our tests on four oxides and nitrides, published n-type limits lay within about 0.2 eV of DD-RSH-CAM's, and three p-type ones between the two hybrids'.", "O on Mg (4+), O on B (3+), O on B (2+) and O on Sn (4+) are left out, since each doesn't hold that charge here, and takes electrons from the valence band or from distant atoms. O on B (5−), O on B (4−), O on Sn (6−), O on Sn (5−), Mg on O (3−), Sn on O (4−) and Sn on O (3−) are left out, since each doesn't hold that charge here, and gives electrons to the conduction band or to distant atoms. Whether a defect holds a charge was tested only in PBEsol or r²SCAN, so a state that is left out might be held with the Fermi level between r²SCAN's band edge and HSE06's. One of the runs for O on Sn (4−) gave no usable energy, so a cheaper form may have been missed."]}, "run_times": {"this_property": ["Our DFT code, r²SCAN single point (10 atoms, 100 k-points): 6 s on 4 vCPUs (AMD EPYC).", "Our DFT code, HSE06 single point with band energies (10 atoms, 4×4×4 k-mesh, bands at 1 k-point): 15 s on 16 vCPUs (AMD EPYC).", "Our DFT code, r²SCAN single point with band energies (10 atoms, 200 k-points, bands at 4 k-points): 8 s on 4 vCPUs (AMD EPYC).", "Our DFT code, r²SCAN DFPT Γ-point phonons, permittivity and Born charges with their ground state (10 atoms, 100 k-points, further k-points of its own for the field's response): 16 s on 16 vCPUs (AMD EPYC).", "pydefect, finite-size charge corrections, 210 runs: 2 to 7 s each on 4 vCPUs, summing to 8.9 min.", "Our DFT code, r²SCAN DFPT permittivity and Born charges with their ground state (10 atoms, 100 k-points, further k-points of its own for the field's response): 7 s on 16 vCPUs (AMD EPYC).", "Our DFT code, RPA@r²SCAN dielectric matrix at one q-point with its ground state (10 atoms, 9 k-points, 860 empty bands, 150 eV screening cutoff): 9 s on 4 vCPUs (AMD EPYC).", "Our DFT code, DD-RSH-CAM single point (10 atoms, 4×4×4 k-mesh): 15 s on 16 vCPUs (AMD EPYC).", "Our DFT code, DD-RSH-CAM's screened stand-in single point with band energies (10 atoms, 4×4×4 k-mesh, bands at 1 k-point): 15 s on 16 vCPUs (AMD EPYC).", "Its runs, timed or not, include those on the perfect crystal, and any on an element, but not those behind its hull of competing phases."]}}